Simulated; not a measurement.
{"formula": "Ba8PdO2", "space_group": "C2/m", "property": "surface energy and work function", "of": {"face": "(0 0 1)", "termination": "O, with Ba at 0.30 Å beneath it as cut"}, "method": {"name": "r²SCAN+rVV10 on a slab", "program": "dft", "known_error": "In our r²SCAN tests on four faces of Fe and Ni, work functions were 0.25 to 1.0 eV too low, and Fe's mean surface energy matched measurement; other magnets' are untested."}, "notes": ["The slab was started in the crystal's magnetic order, and no other was tried at the face.", "The surface stress is rough: in our test on one face of a metal, it went from 0.8 to 1.9 N/m with the mesh and the thickness.", "Layers, chains or molecules can stay where the learned potential left them, with forces under the limit, so the outer atoms' moves are unsure.", "The cut breaks 2.7 Ba–O (2.55 Å) bonds per nm², for the two new faces together.", "The slab is bare and stoichiometric. A learned potential (PET-OMat) chose its cut and starting positions, from which r²SCAN+rVV10 relaxed it. A reconstruction may have been missed, and no other thickness was tried.", "The remaining notes are on the crystal's structure and ground state.", "r²SCAN+rVV10 can give a metal moments that are too large, or that the real one lacks, and can choose the wrong order."], "caution": "Some of these results are doubtful; see the notes after them.", "values": {"surface_energy_J_per_m2": 0.37, "work_function_eV": 2.53, "tensile_surface_stress_averaged_over_directions_N_per_m": -0.3, "outer_atoms_move_out_from_slab_middle_A": {"O": -1.67}}, "structure": {"cell": {"a": 14.477, "b": 10.159, "c": 7.391, "beta": 92.34}, "sites": [["Ba", "4i", 0.1668, 0, 0.3078], ["Ba", "4i", 0.3575, 0, 0.7336], ["Ba", "8j", 0.1102, 0.1979, 0.7675], ["Pd", "2a", 0, 0, 0], ["O", "4i", 0.1936, 0, 0.6512]], "relaxed_in": "r²SCAN+rVV10", "starting_structure": "a calculated one from the Alexandria database", "slab": {"atoms": 22, "thickness_A": 14.8, "surface_cell": {"a": 10.16, "b": 8.84, "gamma": 125.1}}}, "ground_state": {"method": "r²SCAN+rVV10", "program": "dft", "energy_above_hull_meV_per_atom": 21, "magnetic_order": "ferromagnetic", "kind_of_order_is_decided_in_this_method": false}, "notes_on_the_results": {"notes": ["Relaxing moves O atoms by up to 1.7 Å, so the values are of a face that has rearranged, and may no longer end as it was cut.", "The remaining notes are on the crystal's structure and ground state.", "The magnetic order is undecided, since no order with opposed spins was tried."]}, "run_times": {"this_property": ["The learned potential PET-OMat, first guess at the structure, which DFT may not use (11 atoms): 14 s on 4 vCPUs (AMD EPYC).", "The learned potential PET-OMat, screening and relaxations of candidate slabs, 3 runs (at most 96 atoms): from 46 s (1 face) to 4.4 min (13 faces) on 16 vCPUs (AMD EPYC), summing to 6.3 min.", "r²SCAN+rVV10 relaxation in a fixed cell, 3 runs (spin-polarised, cell with vacuum): from 4.4 min (22 atoms, 25 k-points, 7 steps) to 10 min (33 atoms, 15 k-points, 6 steps) on 16 vCPUs (Intel Xeon), summing to 25 min.", "r²SCAN+rVV10 single point, 6 runs (spin-polarised): from 74 s (11 atoms, 441 k-points) to 16 min (33 atoms, 32 k-points, cell with vacuum) on 16 vCPUs, summing to 43 min.", "Together these used 20 vCPU-hours.", "These runs were for 3 cuts of its faces together."]}}